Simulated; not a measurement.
{"defect": "a vacancy of O", "passivant": "2 Al in place of 2 Hf beside it", "place": "2.0 Å into the amorphous HfO₂ from interface 1, amorphous In₂O₃ under amorphous HfO₂", "stack": "amorphous HfO₂ on amorphous In₂O₃", "series": ["the passivants of one O vacancy (at O224, a vacancy of O) in a stack of amorphous HfO₂ on amorphous In₂O₃, by the passivant", "2 Al in place of 2 Hf beside it at the O vacancy of amorphous HfO₂ in a stack of amorphous HfO₂ on amorphous In₂O₃, by its depth at interface 1, amorphous In₂O₃ under amorphous HfO₂"], "model": "The clean cell has 250 atoms and is 11.0 × 11.0 Å in the plane. It repeats 14 Å of amorphous In₂O₃ and 12 Å of amorphous HfO₂, with no vacuum. The periodic stack has 14 Å of amorphous In₂O₃ and 12 Å of amorphous HfO₂, with two abrupt interfaces and no hydrogen. Both glasses were melted and quenched together, with walls to keep their cations from mixing, on the learned potential NEP89, and then annealed on the learned potential PET-MAD, while a restraint kept the layers from polarising along the normal. This one was chosen from 8 that r²SCAN relaxed, by their energies, gaps, built-in fields and odd coordinations. r²SCAN aged it by keeping whichever of 420 local disturbances lowered it without ordering the glass further, and relaxed its atoms and its period at a fixed area. It is one model of many possible local structures.", "method": "Plane-wave PAW DFT in our DFT code, with waves that fade out about a cutoff of 510 eV and end at 561, the one k-point (¼, ¼, ¼) and 0.01 eV of Gaussian smearing. The meta-GGA r²SCAN and the screened hybrid HSE06 each relaxed all the atoms, at a fixed lattice. The learned potential PET-MAD, which knows no charge, relaxed 40 starts of the bare defect and 94 with the passivant, and proposed their forms. Rough neutral single points, and then the relaxed states' orbitals, suggested which charges could be stable with the Fermi level between about -0.3 and 3.6 eV on HSE06's scale below. No charge past ±4 was tried, nor past ±2 in a cell that differs from the clean one only by an O atom or an added H. r²SCAN relaxed the likeliest forms, and any that were built by rule, with the charge +2, +1 or 0 when bare and +4, +3, +2, +1, 0, −1 or −2 with the passivant. In each charge that the bare defect or the passivated one held, it also relaxed any new form among the lowest two that another learned potential found from those forms and 32 or more distortions. For the bare and the passivated defect that search had two rounds, whose starts and forms are counted together, repeats included. The second had more and other distortions, and handed up to twice as many forms to r²SCAN. HSE06 relaxed the lowest of them, and further starts. Each charge's lowest state was then solved again with a free spin and a search for lower electronic states. A charge counts only if it stays at the defect, and its periodic images are removed by this study's own solution of Komsa and Pasquarello's model for layered dielectrics. The single points are only of the charges that HSE06 holds. So small a cell can't show a shallow level. A layer's band edges are calculated apart, in the same functional on a k-mesh, and lined up by the potential at its inner atoms. They are the bulk material's, and lack a thin layer's confinement, though a monolayer's are those of the lone sheet. A crystal's have r²SCAN's shift from spin–orbit coupling, which nothing else has, and a glass's lie in the tails of its bands. No energy has vibrations or temperature.", "known_errors": "Against 10 measured activation energies of H₂'s reaction with dangling bonds and of the H's loss, with zero-point terms, HSE06 was 0.35 eV off on average (16% of their size). That missed our marks, but beat predicting no change between like cases. The others' mean misses were: HISS 0.36 eV (17%), r²SCAN 0.39 eV (18%). At the Si and Ge of a channel, its barriers counted from H₂ in the gas were on average 0.33 eV too low (21%), and its energies to free an H atom 0.48 eV too high (18%). Some of the measured barriers count from H₂ dissolved in the oxide, which could move that first error by 0.1 eV (6%) either way. Those are all in Si, SiGe, SiC or SiO₂, and no other material's, passivant's or step's energy was checked. r²SCAN's anharmonic X–H stretches were on average 2.6% from 12 measured ones, some of them on free surfaces. That failed our check, as it did no better between like cases than predicting no change. Against 10 measured levels of dangling bonds at Si and SiC under SiO₂, HSE06 was 0.58 eV off on average (28% of the gap). That failed our check, as it did no better between like cases than predicting no change. On Si its +1/0 levels were on average 0.31 eV too low (28%), and its 0/−1 levels 0.13 eV too high (12%). On SiC those of a C adatom over a second-layer C, which may not be the measured centre, were 2.01 eV too high (62%). Against 46 measured levels of main-group defects in bulk crystals, placed in the middle of such stacks' channels, HSE06 gave a value for 43, and was 0.13 eV off on average (7% of the gap). That missed our marks, but beat predicting no change between like cases. Against 24 measured levels of transition metals placed likewise, HSE06 was 0.18 eV off on average (13% of the gap). That passed our check. Against 9 measured levels in insulators, which are less surely assigned, HSE06 gave a value for 7, and was 0.54 eV off on average (8% of the insulator's calculated gap), mostly too low. That missed our marks, but beat predicting no change between like cases. Against 36 measured valence offsets at insulators, HSE06 was 0.73 eV off on average (36% of their size), mostly too low. That missed our marks, but beat predicting no change between like cases. HSE06's isotropic hyperfine couplings were a median of 22% from 9 measured ones. That missed our marks, but beat predicting no change between like cases. A 4×4 k-mesh moved r²SCAN's formation energies of seven defects by up to 0.03 eV (about 1%) in a stack on Si that is 12 Å wide, and a Si vacancy's by 0.18 eV (about 5%) in one of 11 Å. The search for forms had one round unless the method says two, and it can miss a lower one, above all in a glass. After one round, a harder search put some charge over 0.1 eV lower in r²SCAN in 18 of 70 random defects, by 0.55 eV on average (19% of those formation energies) and up to 1.3. After two, a third round did so in 8 of 50 others, by 0.47 eV on average (23% of those formation energies) and up to 1.0. A state with fewer than two unpaired electrons had our DFT code's light search for lower electronic states, and its standard one lowered none of 180 such states. In 139 defects, VASP's r²SCAN levels on the same structures differed by 0.02 eV on average (0.8% of the first layer's HSE06 gap). In 73 cases drawn at random, a wider search from another seed found a passivated form over 0.1 eV lower in r²SCAN for 21, by up to 3.44 eV (74% of its binding energy). In 69 cases, VASP's r²SCAN binding energy on the same structures differed by 0.03 eV on average (0.5%).", "notes": ["Where a charge has rebonded, that goes into its binding and reaction energies too.", "Bare: No vacancy was annealed. An ionic glass can close up around an ionised one, so charge +2 may reach lower forms, which would raise its levels. In two bulk cells of amorphous IGZO, anneals gained 0.5 to 0.9 eV, though much of that may have been the glass's own ageing.", "Bare: The defect may have further levels in its own layer's wider gap, since a charge whose orbital lies in the bands of amorphous In₂O₃ can't be kept on it here.", "Bare: At a level outside the gap of amorphous In₂O₃, one of the two charges would in time give its carrier to those bands. It stays at the defect here, since this thin cell's gap is wider or its own atoms hold it.", "With the passivant: In HSE06's charge +2 every held start rebonded, so that the defect left the site at which it was made, or spread into the glass. A level to a charge that stayed includes that rearrangement, which needn't be undone when the carrier returns.", "With the passivant: In r²SCAN charge 0 lies 0.98 eV lower, by its relaxation alone, once the defect has moved to a site nearby, which isn't counted here.", "With the passivant: In HSE06 these atoms have left their sites in the clean stack, by up to 1.8 Å: in charge +1, Al252 and In31; in charge 0, Al252. The energies and levels of such a charge include that rearrangement.", "With the passivant: In HSE06's charge +2 the stack's own anions have bonded to each other (O190–O243), which takes two holes. A level that makes such a bond may be the stack's own, and the search reaches it beside only some defects.", "With the passivant: The defect may have further levels in its own layer's wider gap, since a charge whose orbital lies in the bands of amorphous In₂O₃ can't be kept on it here.", "Bare: In HSE06's charge +2 the atoms that have moved or rebonded reach nearly or right across the cell, so that form may need its own periodic images. "], "conventions": "Edges, levels and orbitals count from each functional's own valence edge of amorphous In₂O₃, where that layer comes nearest to the bare defect. A built-in field makes that edge vary with depth, which moves any energy that changes the charge. A binding energy is what it takes to remove the passivant, and a reaction energy is negative where passivation gives energy off. A solid element has its r²SCAN structure, a dense k-mesh, and no spin unless it's Cr, Mn, Fe, Co or Ni. A hybrid's energy for a metal is a doubtful zero, as the program often warned there of an unstable state, and its search lowered Co and Ni by 0.1 to 0.3 eV an atom. An energy at an edge or at mid-gap has the Fermi level there in amorphous In₂O₃, and each defect in its lowest held charge. Atoms keep their numbers in the clean stack, added ones follow those, and z runs across the layers. Each near atom is at its periodic image nearest the defect, so a bond may cross the cell's edge. An IAO charge is an atom's charge in our DFT code's intrinsic atomic orbitals.", "band_edges_eV": {"HSE06": {"amorphous In₂O₃": {"valence": 0.0, "conduction": 2.04}, "amorphous HfO₂": {"valence": -0.28, "conduction": 5.27}}, "HISS": {"amorphous In₂O₃": {"valence": 0.0, "conduction": 2.96}, "amorphous HfO₂": {"valence": -0.31, "conduction": 6.05}}, "TASK": {"amorphous In₂O₃": {"valence": 0.0, "conduction": 2.02}, "amorphous HfO₂": {"valence": -0.29, "conduction": 5.03}}, "r²SCAN": {"amorphous In₂O₃": {"valence": 0.0, "conduction": 1.12}, "amorphous HfO₂": {"valence": -0.28, "conduction": 4.16}}}, "effect on the gap of amorphous In₂O₃": {"bare, it has the charge +2 across the gap, as a fixed charge or an ionised donor; with the passivant, it has a deep level in the gap, with a charge that has rebonded": ["HSE06", "HISS", "TASK"], "bare, it has the charge +2 across the gap, as a fixed charge or an ionised donor; with the passivant, it has a deep level in the gap": ["r²SCAN"]}, "lowest_held_charges_as_the_Fermi_level_rises_through_that_gap": {"bare": {"HSE06": ["+2"], "HISS": ["+2"], "TASK": ["+2"], "r²SCAN": ["+2"]}, "passivated": {"HSE06": ["+2", "0"], "HISS": ["+2", "0"], "TASK": ["+2", "0"], "r²SCAN": ["+2", "0"]}}, "charge_transition_levels_eV": {"bare": {"+2/0": {"HSE06": 3.18, "HISS": 3.77, "TASK": 2.66}}, "passivated": {"+2/+1, which are never the lowest together in HSE06": {"HSE06": 1.79, "HISS": 2.26, "TASK": 0.93, "r²SCAN": 0.84}, "+2/0": {"HSE06": 1.61, "HISS": 2.07, "TASK": 0.66, "r²SCAN": 0.73}, "+1/0, which are never the lowest together in HSE06": {"HSE06": 1.43, "HISS": 1.89, "TASK": 0.4, "r²SCAN": 0.63}}}, "agreement_of_the_functionals": {"all_give_the_reaction_with_the_elements_one_sign": true}, "bare_at_mid-gap_in_HSE06": [{"charge": "+2", "net_spin_moment_mu_B": 0, "atoms": [{"atom": "Hf145", "bonds_angstrom": {"O207": 1.976, "O231": 2.004, "O204": 2.011, "O191": 2.016, "O68": 2.203}, "iao_charge": 1.59, "iao_charge_in_the_clean_stack": 1.61}, {"atom": "In31", "bonds_angstrom": {"O237": 2.049, "O56": 2.054, "O190": 2.114, "O191": 2.159, "O218": 2.26}, "iao_charge": 1.17, "iao_charge_in_the_clean_stack": 1.18}, {"atom": "Hf139", "bonds_angstrom": {"O197": 1.973, "O107": 2.032, "O237": 2.037, "O113": 2.083, "O243": 2.42, "O250": 2.424, "O220": 2.727}, "iao_charge": 1.61, "iao_charge_in_the_clean_stack": 1.65}, {"atom": "Hf149", "bonds_angstrom": {"O243": 1.973, "O93": 2.025, "O190": 2.044, "O95": 2.097, "O218": 2.164, "O219": 2.584}, "iao_charge": 1.54, "iao_charge_in_the_clean_stack": 1.56}, {"atom": "O129", "bonds_angstrom": {"Hf169": 2.054, "Hf131": 2.107, "Hf166": 2.119}, "bond_angles_degrees": [102.8, 104.1, 121.2], "iao_charge": -0.77, "iao_charge_in_the_clean_stack": -0.78}, {"atom": "Hf147", "bonds_angstrom": {"O190": 1.999, "O203": 2.064, "O201": 2.144, "O174": 2.169, "O102": 2.172, "O185": 2.197}, "iao_charge": 1.66, "iao_charge_in_the_clean_stack": 1.64}, {"atom": "Hf166", "bonds_angstrom": {"O177": 2.04, "O174": 2.072, "O129": 2.119, "O183": 2.126, "O68": 2.185, "O204": 2.217, "O98": 2.276}, "iao_charge": 1.53, "iao_charge_in_the_clean_stack": 1.5}, {"atom": "O197", "bonds_angstrom": {"Hf139": 1.973, "Hf141": 1.979}, "bond_angles_degrees": [111.5], "iao_charge": -0.74, "iao_charge_in_the_clean_stack": -0.74}], "distances_across_the_defect_angstrom": {"In31–Hf149": 3.09, "Hf145–In31": 3.57, "In31–Hf139": 3.6, "Hf139–Hf149": 4.12, "Hf145–Hf139": 4.56, "Hf145–Hf149": 4.97}, "new_bonds_angstrom": {"In29–O116": 2.44, "In31–O218": 2.26, "Hf139–O220": 2.73, "Hf139–O250": 2.42, "Hf149–O219": 2.58}, "broken_bonds_angstrom": {"O129–Hf147": 3.03, "Hf166–O197": 3.22}, "largest_move_of_a_host_atom_angstrom": {"within 5 Å": 0.65, "beyond": 0.35}, "included_correction_for_periodic_images_eV": 0.17}], "passivated_in_HSE06": [{"charge": "+2", "net_spin_moment_mu_B": 0, "atoms": [{"atom": "Al251", "bonds_angstrom": {"O191": 1.772, "O204": 1.776, "O207": 1.78, "O231": 1.806}, "bond_angles_degrees": [103.5, 105.7, 106.2, 107.4, 114.8, 119.7], "iao_charge": 1.24}, {"atom": "Al252", "bonds_angstrom": {"O250": 1.878, "O197": 1.879, "O113": 1.893, "O220": 1.907, "O107": 1.986, "O130": 2.071}, "iao_charge": 1.17}, {"atom": "In31", "bonds_angstrom": {"O197": 2.042, "O237": 2.046, "O191": 2.053, "O190": 2.216, "O107": 2.438}, "iao_charge": 1.26, "iao_charge_in_the_clean_stack": 1.18}, {"atom": "Hf149", "bonds_angstrom": {"O93": 2.002, "O95": 2.002, "O243": 2.029, "O218": 2.036, "O190": 2.055, "O219": 2.271}, "iao_charge": 1.53, "iao_charge_in_the_clean_stack": 1.56}, {"atom": "In12", "bonds_angstrom": {"O111": 1.997, "O107": 2.063, "O61": 2.166, "O87": 2.175, "O130": 2.283}, "iao_charge": 1.23, "iao_charge_in_the_clean_stack": 1.23}, {"atom": "O220", "bonds_angstrom": {"Al252": 1.907, "In3": 2.047, "In21": 2.382}, "bond_angles_degrees": [84.8, 127.7, 146.8], "iao_charge": -0.86, "iao_charge_in_the_clean_stack": -0.84}, {"atom": "In15", "bonds_angstrom": {"O64": 2.034, "O127": 2.105, "O87": 2.141, "O88": 2.21, "O96": 2.241}, "iao_charge": 1.23, "iao_charge_in_the_clean_stack": 1.22}, {"atom": "O111", "bonds_angstrom": {"In12": 1.997, "In51": 2.106, "In23": 2.352}, "bond_angles_degrees": [86.9, 115.3, 153.5], "iao_charge": -0.83, "iao_charge_in_the_clean_stack": -0.82}], "distances_across_the_defect_angstrom": {"In31–Hf149": 4.04}, "new_bonds_angstrom": {"In2–O216": 2.49, "In31–O107": 2.44, "In31–O197": 2.04, "In38–O237": 2.15, "O107–Al252": 1.99, "O113–Al252": 1.89, "O130–Al252": 2.07, "Hf149–O219": 2.27, "Hf169–O218": 2.62, "O190–O243": 1.45, "O191–Al251": 1.77, "O197–Al252": 1.88, "O204–Al251": 1.78, "O207–Al251": 1.78, "O220–Al252": 1.91, "O231–Al251": 1.81, "O250–Al252": 1.88}, "broken_bonds_angstrom": {"In12–O220": 3.1, "In15–O111": 2.75, "In31–O56": 4.2, "O129–Hf131": 3.06, "Hf147–O190": 3.69, "Hf166–O197": 3.79, "Hf169–O183": 3.42}, "largest_move_of_a_host_atom_angstrom": {"within 5 Å": 2.11, "beyond": 0.41}, "included_correction_for_periodic_images_eV": 0.02, "near_atoms_angstrom": {"In31": [-0.31, -0.36, -0.71], "O191": [-0.09, 1.65, -0.32], "O197": [0.79, -1.95, -0.06], "O190": [-1.84, -1.22, 0.65], "Al251": [0.54, 2.08, 1.28], "O237": [-1.73, 0.32, -2.02], "O204": [1.72, 1.02, 2.08], "O107": [1.32, -1.11, -2.35], "O243": [-1.41, -2.53, 1.1], "O68": [2.8, 1.43, -0.22], "O207": [-0.88, 2.19, 2.35], "Al252": [0.64, -2.86, -1.7], "Hf149": [-2.28, -1.51, 2.63], "O220": [-0.95, -2.55, -2.7], "O231": [1.44, 3.63, 1.06], "O95": [-1.09, -0.66, 4.0], "In3": [-2.45, -1.24, -3.18], "O218": [-3.31, 0.23, 2.87], "O113": [-0.39, -4.3, -1.03], "O250": [2.16, -3.76, -1.05], "In12": [1.61, -1.79, -4.28], "O61": [2.56, 0.14, -4.49], "O130": [1.16, -3.87, -3.43], "O219": [-1.55, -3.15, 4.03], "O93": [-3.98, -2.56, 2.79], "In21": [-0.86, -4.89, -3.15], "O87": [3.58, -2.7, -4.16], "O111": [1.35, -2.21, -6.22], "In51": [1.39, -0.54, -7.51], "O88": [5.26, -1.1, -5.55], "In15": [4.03, -2.8, -6.26], "O96": [2.88, -4.68, -6.63], "O127": [3.21, -2.05, -8.04], "In23": [1.61, -3.54, -8.14], "O64": [-5.2, -3.48, -7.0]}}, {"charge": "+1", "net_spin_moment_mu_B": 1, "atoms": [{"atom": "Al251", "bonds_angstrom": {"O191": 1.782, "O207": 1.784, "O204": 1.786, "O231": 1.808}, "bond_angles_degrees": [103.4, 104.7, 106.2, 106.8, 116.6, 119.9], "iao_charge": 1.24}, {"atom": "Al252", "bonds_angstrom": {"O197": 1.849, "O220": 1.858, "O250": 1.879, "O107": 1.903, "O113": 1.915, "O130": 2.252}, "iao_charge": 1.18}, {"atom": "In31", "bonds_angstrom": {"O190": 2.035, "O197": 2.043, "O237": 2.065, "O191": 2.065}, "bond_angles_degrees": [84.6, 94.4, 109.0, 109.1, 119.9, 135.5], "iao_charge": 1.27, "iao_charge_in_the_clean_stack": 1.18}, {"atom": "Hf149", "bonds_angstrom": {"O243": 1.978, "O190": 1.983, "O95": 2.029, "O93": 2.03, "O218": 2.126, "O219": 2.357}, "iao_charge": 1.49, "iao_charge_in_the_clean_stack": 1.56}, {"atom": "O190", "bonds_angstrom": {"Hf149": 1.983, "In31": 2.035}, "bond_angles_degrees": [129.8], "iao_charge": -0.54, "iao_charge_in_the_clean_stack": -0.75}, {"atom": "O243", "bonds_angstrom": {"Hf149": 1.978, "Hf156": 2.061}, "bond_angles_degrees": [127.5], "iao_charge": -0.61, "iao_charge_in_the_clean_stack": -0.78}, {"atom": "In2", "bonds_angstrom": {"O223": 2.11, "O67": 2.114, "O54": 2.116, "O122": 2.277, "O73": 2.33, "O216": 2.429}, "iao_charge": 1.26, "iao_charge_in_the_clean_stack": 1.25}, {"atom": "O79", "bonds_angstrom": {"In8": 2.132, "In48": 2.152, "In4": 2.219}, "bond_angles_degrees": [102.1, 107.4, 115.5], "iao_charge": -0.8, "iao_charge_in_the_clean_stack": -0.79}], "distances_across_the_defect_angstrom": {"In31–Hf149": 3.64}, "new_bonds_angstrom": {"In2–O216": 2.43, "In31–O197": 2.04, "In38–O237": 2.22, "O107–Al252": 1.9, "O113–Al252": 1.91, "O130–Al252": 2.25, "Hf141–O174": 2.28, "Hf149–O219": 2.36, "Hf169–O218": 2.42, "O191–Al251": 1.78, "O197–Al252": 1.85, "O204–Al251": 1.79, "O207–Al251": 1.78, "O220–Al252": 1.86, "O231–Al251": 1.81, "O250–Al252": 1.88}, "broken_bonds_angstrom": {"In2–O79": 2.7, "In3–O185": 2.82, "In12–O220": 2.96, "In15–O111": 2.93, "In31–O56": 3.85, "O129–Hf131": 3.06, "Hf141–O188": 2.98, "Hf147–O190": 3.52, "Hf166–O197": 3.82, "Hf169–O183": 3.54}, "largest_move_of_a_host_atom_angstrom": {"within 5 Å": 1.78, "beyond": 0.45}, "hirshfeld_spins": {"O190": 0.56, "O243": 0.41}, "hyperfine_couplings_MHz": [{"atom": "O190", "isotope": "O-17", "isotropic": -41.3, "principal_values": [-233.7, 53.8, 56.0]}, {"atom": "O243", "isotope": "O-17", "isotropic": -65.6, "principal_values": [-205.9, 3.8, 5.3]}, {"atom": "In31", "isotope": "In-115", "isotropic": -100.8, "principal_values": [-105.5, -99.4, -97.5]}, {"atom": "Hf149", "isotope": "Hf-177", "isotropic": -26.4, "principal_values": [-27.0, -26.3, -26.0]}], "included_correction_for_periodic_images_eV": -0.03}, {"charge": "0", "net_spin_moment_mu_B": 0, "atoms": [{"atom": "Al251", "bonds_angstrom": {"O207": 1.801, "O191": 1.856, "O204": 1.935, "O68": 1.949, "O231": 1.971}, "iao_charge": 1.24}, {"atom": "Al252", "bonds_angstrom": {"O237": 1.757, "O107": 1.762, "O113": 1.8, "O220": 1.829}, "bond_angles_degrees": [93.4, 95.9, 100.0, 108.5, 123.7, 124.0], "iao_charge": 1.29}, {"atom": "In31", "bonds_angstrom": {"O237": 2.042, "O56": 2.098, "O218": 2.129, "O191": 2.16, "O190": 2.208}, "iao_charge": 1.23, "iao_charge_in_the_clean_stack": 1.18}, {"atom": "Hf149", "bonds_angstrom": {"O243": 1.906, "O190": 2.042, "O93": 2.049, "O95": 2.052, "O218": 2.163, "O219": 2.621}, "iao_charge": 1.48, "iao_charge_in_the_clean_stack": 1.56}, {"atom": "In1", "bonds_angstrom": {"O57": 2.054, "O90": 2.103, "O70": 2.191, "O91": 2.211, "O225": 2.228}, "iao_charge": 1.22, "iao_charge_in_the_clean_stack": 1.2}, {"atom": "O115", "bonds_angstrom": {"In7": 2.129, "In18": 2.161, "In8": 2.19}, "bond_angles_degrees": [95.2, 114.9, 118.4], "iao_charge": -0.81, "iao_charge_in_the_clean_stack": -0.81}, {"atom": "In13", "bonds_angstrom": {"O185": 2.07, "O60": 2.083, "O56": 2.104, "O174": 2.121, "O84": 2.141}, "iao_charge": 1.2, "iao_charge_in_the_clean_stack": 1.19}, {"atom": "O90", "bonds_angstrom": {"In1": 2.103, "In38": 2.111, "Hf146": 2.226}, "bond_angles_degrees": [103.4, 113.9, 119.6], "iao_charge": -0.82, "iao_charge_in_the_clean_stack": -0.81}], "distances_across_the_defect_angstrom": {"In31–Hf149": 3.13}, "new_bonds_angstrom": {"In13–O174": 2.12, "In24–O197": 2.2, "In29–O116": 2.39, "In31–O218": 2.13, "O68–Al251": 1.95, "O107–Al252": 1.76, "O113–Al252": 1.8, "O119–Hf164": 2.28, "Hf132–O204": 2.2, "Hf149–O219": 2.62, "O191–Al251": 1.86, "O204–Al251": 1.93, "O207–Al251": 1.8, "O220–Al252": 1.83, "O231–Al251": 1.97, "O237–Al252": 1.76}, "broken_bonds_angstrom": {"In1–O115": 2.74, "In13–O90": 3.05, "In24–O61": 3.4, "O98–Hf169": 3.36, "O129–Hf147": 3.37, "Hf132–O238": 3.23, "Hf135–O187": 3.31, "Hf166–O204": 3.38}, "largest_move_of_a_host_atom_angstrom": {"within 5 Å": 1.07, "beyond": 0.52}, "included_correction_for_periodic_images_eV": -0.01}], "higher_forms_with_the_passivant": {"charge +2": {"r²SCAN": [{"eV_higher": 0.4, "net_spin_moment_mu_B": 0, "new_bonds_angstrom": {"O107–O197": 1.51, "O107–Al252": 2.07, "O113–Al252": 1.81, "Hf149–O219": 2.44, "Hf169–O218": 2.72, "O191–Al251": 1.87, "O197–Al252": 1.81, "O204–Al251": 1.8, "O207–Al251": 1.81, "O231–Al251": 1.84, "O237–Al252": 1.78, "O243–Al252": 1.86}, "broken_bonds_angstrom": {"In7–O61": 3.21, "In12–O107": 2.7, "In33–O184": 2.81, "Hf166–O197": 3.25, "Hf169–O183": 3.34}}, {"eV_higher": 1.12, "net_spin_moment_mu_B": 0, "new_bonds_angstrom": {"In31–O197": 2.08, "O107–Al252": 1.81, "O113–Al252": 1.85, "Hf141–O174": 2.77, "Hf149–O219": 2.23, "Hf169–O218": 2.6, "O190–O243": 1.49, "O191–Al251": 1.84, "O197–Al252": 1.82, "O204–Al251": 1.79, "O207–Al251": 1.78, "O231–Al251": 1.8, "O237–Al252": 1.94, "O250–Al252": 1.93}, "broken_bonds_angstrom": {"In3–O185": 2.95, "In31–O56": 3.91, "Hf147–O190": 3.46, "Hf166–O197": 3.53, "Hf169–O183": 3.2}}]}, "charge +1": {"r²SCAN": [{"eV_higher": 0.61, "net_spin_moment_mu_B": 1, "new_bonds_angstrom": {"In31–O197": 2.1, "In31–O243": 2.46, "O107–Al252": 1.8, "O113–Al252": 1.87, "Hf141–O174": 2.82, "Hf149–O219": 2.35, "Hf169–O218": 2.43, "O191–Al251": 1.82, "O197–Al252": 1.81, "O204–Al251": 1.79, "O207–Al251": 1.79, "O231–Al251": 1.81, "O237–Al252": 1.92, "O250–Al252": 1.94}, "broken_bonds_angstrom": {"In3–O185": 2.92, "In31–O56": 3.84, "Hf147–O190": 3.25, "Hf166–O197": 3.47, "Hf169–O183": 3.2}}, {"eV_higher": 0.65, "net_spin_moment_mu_B": 1, "new_bonds_angstrom": {"In13–O174": 2.12, "In24–O197": 2.24, "In29–O116": 2.39, "In31–O218": 2.14, "O68–Al251": 2.11, "O107–Al252": 1.77, "O113–Al252": 1.8, "O119–Hf164": 2.67, "O129–Hf149": 2.32, "Hf138–O215": 2.68, "O191–Al251": 1.86, "O204–Al251": 1.88, "O207–Al251": 1.83, "O220–Al252": 1.82, "O231–Al251": 1.89, "O237–Al252": 1.77}, "broken_bonds_angstrom": {"In1–O115": 2.66, "In7–O84": 2.53, "In12–O220": 2.59, "In13–O90": 3.3, "In18–O91": 2.59, "In24–O61": 3.29, "In24–O174": 2.87, "O129–Hf147": 3.39, "O129–Hf166": 2.93}}, {"eV_higher": 0.68, "net_spin_moment_mu_B": 1, "new_bonds_angstrom": {"In13–O174": 2.15, "In24–O197": 2.25, "In29–O116": 2.38, "In31–O218": 2.26, "O68–Al251": 2.22, "O107–Al252": 1.77, "O113–Al252": 1.82, "Hf149–O219": 2.43, "O191–Al251": 1.86, "O204–Al251": 1.84, "O207–Al251": 1.83, "O220–Al252": 1.83, "O231–Al251": 1.89, "O237–Al252": 1.77}, "broken_bonds_angstrom": {"In12–O220": 2.52, "In13–O90": 3.03, "In24–O61": 3.36, "O129–Hf147": 3.03}}, {"eV_higher": 1.21, "net_spin_moment_mu_B": 1, "new_bonds_angstrom": {"In13–O174": 2.32, "In24–O197": 2.35, "In29–O116": 2.47, "In31–O218": 2.31, "In38–O237": 2.15, "O68–Al251": 2.29, "O107–Al252": 1.82, "O113–Al252": 1.84, "O130–Al252": 1.9, "Hf149–O219": 2.43, "O191–Al251": 1.79, "O204–Al251": 1.81, "O207–Al251": 1.84, "O220–Al252": 1.9, "O231–Al251": 1.85, "O250–Al252": 1.9}, "broken_bonds_angstrom": {"In12–O220": 3.03, "In15–O111": 2.85, "In24–O61": 3.18}}]}, "charge 0": {"r²SCAN": [{"eV_higher": 0.31, "net_spin_moment_mu_B": 0, "new_bonds_angstrom": {"In13–O174": 2.13, "In24–O197": 2.22, "In29–O116": 2.37, "In31–O218": 2.24, "O68–Al251": 2.13, "O107–Al252": 1.77, "O113–Al252": 1.82, "O119–Hf164": 2.76, "O191–Al251": 1.86, "O204–Al251": 1.83, "O207–Al251": 1.85, "O220–Al252": 1.83, "O231–Al251": 1.92, "O237–Al252": 1.77}, "broken_bonds_angstrom": {"In13–O90": 2.98, "In24–O61": 3.43, "O98–Hf169": 3.05, "O129–Hf147": 3.25}}, {"eV_higher": 0.77, "net_spin_moment_mu_B": 0, "new_bonds_angstrom": {"In13–O174": 2.3, "In24–O197": 2.31, "In29–O116": 2.44, "In31–O218": 2.41, "In38–O237": 2.15, "O68–Al251": 2.26, "O107–Al252": 1.82, "O113–Al252": 1.84, "O130–Al252": 1.9, "O191–Al251": 1.8, "O204–Al251": 1.82, "O207–Al251": 1.84, "O220–Al252": 1.9, "O231–Al251": 1.85, "O250–Al252": 1.9}, "broken_bonds_angstrom": {"In12–O220": 3.01, "In15–O111": 2.87, "In24–O61": 3.25}}]}}, "charges_tried_and_not_held_with_the_passivant": {"r²SCAN": {"+4": "a hole lay in the stack's own filled states, wholly or in part", "+3": "the charge or a change of bonds went elsewhere in the stack", "−1": "an electron lay in the stack's own empty states, wholly or in part", "−2": "an electron lay in the stack's own empty states, wholly or in part"}}, "run_times": ["r²SCAN relaxation in our DFT code, 23 runs (249 to 250 atoms): 114 to 2,170 s each on 16 vCPUs (AMD EPYC, Intel Xeon).", "search of the defect's forms with the learned potential PET-MAD, 4 runs (249 atoms): 273 to 836 s each on 16 vCPUs (AMD EPYC, Intel Xeon).", "r²SCAN single point with a search for lower states in our DFT code, 2 runs (249 to 250 atoms): 163 to 190 s each on 32 vCPUs (AMD EPYC).", "r²SCAN rough single points on the proposed forms in our DFT code, 8 runs (249 atoms): 72 to 778 s each on 16 vCPUs (AMD EPYC, Intel Xeon).", "relaxations with a learned potential, and not DFT, 8 runs (249 atoms): 7 to 32 s each on one shared H100.", "HSE06 relaxation in our DFT code, 4 runs (249 to 250 atoms): 20 to 52 s each on one H200.", "HSE06 single point with a search for lower states in our DFT code, 3 runs (249 to 250 atoms): 55 to 59 s each on one H200.", "HISS single point with a search for lower states in our DFT code, 3 runs (249 to 250 atoms): 73 to 83 s each on one H200.", "TASK single point with a search for lower states in our DFT code, 3 runs (249 to 250 atoms): 154 to 370 s each on 32 vCPUs (AMD EPYC).", "r²SCAN relaxation in our DFT code, 29 runs (249 to 250 atoms): 14 to 54 s each on one H100.", "r²SCAN single point with a search for lower states in our DFT code, 5 runs (249 atoms): 18 to 28 s each on one H100.", "HSE06 relaxation in our DFT code, 3 runs (249 atoms): 27 to 48 s each on one H100.", "HSE06 single point with a search for lower states in our DFT code, 3 runs (249 atoms): 59 to 62 s each on one H100.", "HISS single point with a search for lower states in our DFT code, 3 runs (249 atoms): 77 to 89 s each on one H100.", "TASK single point with a search for lower states in our DFT code, 3 runs (249 atoms): 19 to 21 s each on one H100."]}